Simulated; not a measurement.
{"material": "amorphous SiO₂/largely crystalline HfO₂ with an oxide layer of 75% Tc and 25% Na", "family": "dipole layers between amorphous silica and largely crystalline hafnia", "design": {"dopant": "Na", "codopant": "Tc", "share": 75}, "added_cations_1e14_per_cm2": {"Na": 1.81, "Tc": 5.44}, "method": "Learned potentials made this structure. NEP89 quenched the two films, and PET-MAD relaxed them, and then, with every mass set to 25 u, melted the middle of the stack at 5000 K, held it at 3200 K for 4.5 ps, cooled it to 1400 K in 9 ps and then to 100 K, and relaxed it. r²SCAN at 500 eV (PAW, Γ point, dipole correction) then relaxed it for up to 12 steps, towards 0.12 eV/Å. Atoms tagged 0 stayed where the potentials put them, and those tagged 2 moved as one body. The undoped stacks' and crystalline oxides' values were calculated beforehand in the DFT code, with the same PAW files. A threshold shift is the vacuum step of a blank, which is the same stack with a layer of HfO₂, less this stack's. In trials with Tc alone, no chain of bonds joined the silica to the hafnia in 8 of 11 cells. The shift of such a cell is that of two separate faces with the oxide between them, and not of a bonded gate stack.", "check_against_measurements": "This method missed its check: for six elements, differences between mean shifts were 0.32 V off, where 0.25 was allowed and predicting no change gives 0.44. That supports a large change's direction, and not its size. The other quantities are unchecked. No measured shift was compared for Na. No measured shift was compared for Tc.", "limits": "There is no silicon channel, gate metal or fixed charge, and the layer was put at the interface by hand. The potentials have no explicit long-range electrostatics. PET-MAD's energies favour large dipoles more than r²SCAN's do, so it probably exaggerates differences between layers. The slab's free faces can set its gap. The melt's height is fixed by an assumed volume for each oxide, which the added thickness mostly repeats.", "note": "This is one small glass. Its step scatters from glass to glass by 0.6 to 1.2 V, depending on the layer, so only the mean of many is a prediction. A state's shares are as the DFT code divides it among the atoms, and another division would give other shares.", "zero_of_the_shifts": "The blank only adds HfO₂ to HfO₂, which should shift nothing, yet its vacuum step lies 0.26 ± 0.05 V from that of the stack with no layer, for an unknown cause. So the zero of these shifts is unsure by about that much, and those from the blank were mostly more negative than the measured ones.", "r2SCAN": {"vacuum_step_hafnia_less_silica_eV": -1.417, "slab_gap_eV": 1.811, "highest_filled_state_shares": {"O": 0.95, "Si": 0.0, "Hf": 0.05, "Tc": 0.0, "Na": 0.0}, "lowest_empty_state_shares": {"O": 0.47, "Si": 0.0, "Hf": 0.02, "Tc": 0.5, "Na": 0.0}, "threshold_shift_V": -0.374, "largest_force_left_eV_per_angstrom": 1.273, "dopants": {"Na": {"effective_coordination_number": 5.45, "oxygen_bond_angstrom": 2.472, "share_of_its_oxygens_on_Si": 0.0, "share_of_its_oxygens_on_Hf": 0.42}, "Tc": {"effective_coordination_number": 3.91, "oxygen_bond_angstrom": 1.725, "share_of_its_oxygens_on_Si": 0.0, "share_of_its_oxygens_on_Hf": 0.38}}, "Si_O_Si_bridges": 48, "oxygens_on_one_Si": 0, "O_O_bonds": 0}, "structure_from_the_learned_potentials": {"cell_angstrom": [10.5, 10.5, 31.0], "elements": "O O Si O Si O Si O O O O Si O Si O O Si O O O O O O Si O O O O Si O O O Si Si Si O O Si O O Si O Si O O Si Si O O Si O Si Si O Si Si O O O O O O O O O O O Si O O Si Si Hf O O Hf O Hf Hf O O O O O O Hf O Hf O O O O O Hf Hf O Hf Hf O O Hf Hf O O Hf Hf Hf O O Hf O Hf O O O O O O Hf Hf O O O Hf O Hf O O O O O O O O O O O O Hf O O O Hf Hf Tc O O O O O O O Na O Tc O Tc O O O Tc Tc O O Tc O O O O O Na O O O", "tags": "111000110001001010101111110011110111101001001100010100001011100110110101222222112212222211212222122111211211212111222212121211211121111121121121111111111111111111111111111111", "positions_angstrom": [[6.947, 2.55, 10.234], [3.26, 5.655, 9.74], [10.43, 5.66, 11.262], [10.055, 2.446, 8.796], [4.059, 4.326, 5.846], [10.076, 6.903, 7.638], [2.38, 6.678, 10.594], [8.02, 1.332, 12.288], [9.13, 8.247, 5.759], [6.52, 6.773, 7.601], [8.006, 0.011, 5.691], [4.362, 8.787, 10.433], [5.602, 4.932, 5.78], [1.937, 6.441, 5.538], [1.389, 7.451, 9.557], [5.473, 0.71, 6.428], [7.704, 5.119, 11.815], [7.048, 4.171, 7.833], [7.457, 6.721, 12.104], [9.766, 10.467, 7.544], [8.957, 0.392, 9.997], [5.57, 7.995, 9.74], [3.628, 9.547, 9.187], [3.074, 0.573, 9.163], [4.921, 3.822, 9.364], [9.866, 7.172, 11.218], [3.003, 5.303, 5.0], [2.064, 6.485, 7.163], [8.982, 0.208, 11.594], [9.296, 4.846, 12.094], [2.136, 3.372, 9.138], [6.961, 3.86, 12.532], [3.913, 1.186, 6.272], [8.376, 7.781, 11.232], [6.535, 3.88, 9.361], [4.774, 9.876, 11.577], [1.482, 5.898, 11.71], [9.46, 9.825, 6.054], [7.221, 5.063, 10.247], [7.665, 1.368, 7.886], [1.809, 9.397, 5.796], [8.058, 7.879, 9.639], [6.841, 5.403, 6.778], [6.835, 9.361, 7.805], [8.367, 9.241, 11.933], [0.612, 3.292, 9.707], [6.793, 7.977, 8.66], [0.389, 10.054, 5.27], [3.007, 0.001, 5.563], [4.231, 0.913, 11.669], [3.948, 2.685, 5.554], [3.45, 4.306, 8.902], [1.074, 7.456, 7.999], [0.328, 6.162, 5.233], [9.141, 1.09, 8.56], [9.542, 6.713, 6.111], [2.7, 0.998, 12.282], [3.537, 4.511, 7.327], [4.068, 1.414, 10.136], [5.394, 1.789, 12.369], [0.042, 4.802, 9.866], [3.166, 1.264, 7.718], [1.465, 8.93, 7.358], [0.757, 2.616, 11.188], [3.372, 7.773, 11.216], [2.218, 7.992, 5.034], [0.043, 0.292, 12.08], [6.836, 2.371, 11.861], [8.254, 5.712, 5.998], [1.618, 0.55, 9.902], [6.946, 0.243, 6.934], [1.297, 1.096, 11.426], [9.851, 8.684, 25.563], [2.847, 2.186, 23.994], [8.096, 4.59, 25.989], [8.1, 0.776, 24.474], [9.845, 2.189, 23.991], [4.598, 0.776, 24.477], [3.001, 5.136, 21.794], [7.908, 0.838, 22.386], [2.848, 7.434, 23.977], [1.099, 9.828, 25.995], [9.515, 0.492, 20.505], [8.102, 9.833, 25.995], [9.849, 4.907, 24.175], [6.35, 8.685, 25.567], [6.348, 10.161, 24.185], [1.101, 6.022, 24.457], [6.455, 1.253, 20.245], [1.59, 4.766, 18.345], [4.596, 9.832, 26.0], [8.319, 8.393, 21.531], [9.854, 7.435, 23.975], [2.85, 3.44, 25.575], [6.348, 3.443, 25.57], [8.097, 2.147, 25.946], [2.816, 1.645, 21.681], [9.847, 3.441, 25.573], [9.85, 10.161, 24.179], [7.501, 9.268, 18.808], [3.773, 8.348, 20.96], [1.128, 2.959, 18.972], [4.6, 2.145, 25.951], [8.291, 1.424, 15.56], [6.313, 7.671, 18.452], [1.099, 0.775, 24.473], [9.491, 2.119, 21.798], [1.128, 5.848, 22.368], [1.099, 7.386, 25.933], [9.997, 7.085, 21.821], [1.099, 4.584, 25.991], [1.393, 6.593, 18.853], [2.884, 10.043, 21.303], [5.761, 8.951, 21.277], [6.349, 4.908, 24.169], [8.102, 7.392, 25.928], [6.344, 2.187, 23.99], [2.851, 4.905, 24.177], [0.913, 10.081, 20.372], [8.1, 6.025, 24.455], [10.166, 9.33, 18.798], [4.6, 4.589, 25.991], [7.891, 3.344, 21.671], [2.849, 8.683, 25.565], [2.396, 3.493, 20.856], [6.6, 7.171, 21.846], [1.095, 2.142, 25.948], [4.617, 3.982, 22.302], [8.204, 7.078, 17.663], [4.556, 6.659, 22.186], [6.351, 7.438, 23.976], [2.853, 6.511, 20.294], [0.962, 1.101, 22.275], [2.822, 7.215, 17.101], [6.77, 8.043, 14.969], [10.21, 2.335, 17.582], [4.603, 7.391, 25.928], [4.546, 8.521, 19.1], [6.054, 2.661, 21.968], [2.849, 10.159, 24.181], [10.23, 6.508, 19.895], [4.657, 1.171, 22.336], [4.6, 6.024, 24.456], [7.656, 10.068, 20.729], [3.719, 2.586, 16.147], [4.987, 3.308, 17.113], [7.476, 5.363, 14.965], [2.392, 9.954, 16.784], [2.382, 2.278, 17.215], [2.146, 8.717, 19.15], [4.841, 0.897, 18.12], [6.544, 6.484, 19.958], [8.455, 4.802, 19.959], [9.855, 3.648, 15.087], [9.383, 8.39, 17.56], [10.198, 3.211, 20.292], [9.824, 2.142, 15.829], [0.66, 8.63, 21.63], [4.925, 6.084, 14.276], [0.51, 1.188, 15.106], [3.339, 8.796, 17.523], [5.846, 2.131, 18.751], [4.321, 1.179, 15.389], [4.915, 8.945, 16.799], [6.227, 6.449, 15.272], [0.262, 7.417, 17.136], [1.946, 1.263, 19.761], [5.72, 6.345, 17.0], [8.205, 6.043, 22.354], [9.024, 9.353, 16.244], [6.45, 10.387, 15.402], [5.198, 3.364, 19.81], [3.238, 3.658, 14.958], [7.299, 2.486, 17.97]]}, "structure_after_r2SCAN": {"cell_angstrom": [10.5, 10.5, 31.0], "elements": "O O Si O Si O Si O O O O Si O Si O O Si O O O O O O Si O O O O Si O O O Si Si Si O O Si O O Si O Si O O Si Si O O Si O Si Si O Si Si O O O O O O O O O O O Si O O Si Si Hf O O Hf O Hf Hf O O O O O O Hf O Hf O O O O O Hf Hf O Hf Hf O O Hf Hf O O Hf Hf Hf O O Hf O Hf O O O O O O Hf Hf O O O Hf O Hf O O O O O O O O O O O O Hf O O O Hf Hf Tc O O O O O O O Na O Tc O Tc O O O Tc Tc O O Tc O O O O O Na O O O", "tags": "111000110001001010101111110011110111101001001100010100001011100110110101222222112212222211212222122111211211212111222212121211211121111121121121111111111111111111111111111111", "positions_angstrom": [[6.95, 2.554, 10.224], [3.257, 5.667, 9.73], [10.433, 5.665, 11.254], [10.055, 2.446, 8.796], [4.059, 4.326, 5.846], [10.076, 6.903, 7.638], [2.379, 6.684, 10.592], [8.038, 1.343, 12.284], [9.13, 8.247, 5.759], [6.52, 6.773, 7.601], [8.006, 0.011, 5.691], [4.365, 8.786, 10.431], [5.602, 4.932, 5.78], [1.937, 6.441, 5.538], [1.385, 7.455, 9.558], [5.473, 0.71, 6.428], [7.711, 5.131, 11.806], [7.048, 4.171, 7.833], [7.457, 6.733, 12.077], [9.766, 10.467, 7.544], [8.959, 0.393, 9.994], [5.574, 7.994, 9.743], [3.635, 9.552, 9.188], [3.085, 0.577, 9.165], [4.919, 3.832, 9.373], [9.869, 7.174, 11.21], [3.003, 5.303, 5.0], [2.064, 6.485, 7.163], [8.998, 0.211, 11.589], [9.301, 4.853, 12.094], [2.136, 3.379, 9.137], [6.974, 3.864, 12.525], [3.913, 1.186, 6.272], [8.385, 7.791, 11.216], [6.531, 3.889, 9.359], [4.776, 9.878, 11.573], [1.483, 5.898, 11.705], [9.46, 9.825, 6.054], [7.229, 5.065, 10.241], [7.665, 1.368, 7.886], [1.809, 9.397, 5.796], [8.068, 7.888, 9.625], [6.841, 5.403, 6.778], [6.835, 9.361, 7.805], [8.384, 9.245, 11.922], [0.613, 3.295, 9.704], [6.793, 7.977, 8.66], [0.389, 10.054, 5.27], [3.007, 0.001, 5.563], [4.242, 0.917, 11.667], [3.948, 2.685, 5.554], [3.449, 4.313, 8.903], [1.074, 7.456, 7.999], [0.328, 6.162, 5.233], [9.141, 1.09, 8.56], [9.542, 6.713, 6.111], [2.712, 1.016, 12.275], [3.537, 4.511, 7.327], [4.085, 1.418, 10.134], [5.422, 1.78, 12.366], [0.039, 4.805, 9.862], [3.166, 1.264, 7.718], [1.465, 8.93, 7.358], [0.756, 2.625, 11.187], [3.372, 7.778, 11.214], [2.218, 7.992, 5.034], [0.058, 0.289, 12.072], [6.856, 2.378, 11.846], [8.254, 5.712, 5.998], [1.629, 0.568, 9.903], [6.946, 0.243, 6.934], [1.305, 1.11, 11.429], [9.843, 9.076, 25.3], [2.839, 2.578, 23.732], [8.088, 4.982, 25.727], [8.091, 1.168, 24.212], [9.837, 2.581, 23.729], [4.59, 1.168, 24.215], [2.99, 5.582, 21.473], [7.841, 1.272, 22.11], [2.839, 7.826, 23.715], [1.091, 10.22, 25.732], [9.478, 0.902, 20.268], [8.094, 10.225, 25.733], [9.841, 5.299, 23.912], [6.341, 9.077, 25.304], [6.339, 10.553, 23.923], [1.092, 6.414, 24.195], [6.51, 1.844, 19.894], [1.461, 5.236, 18.082], [4.587, 10.224, 25.738], [8.27, 8.873, 21.332], [9.846, 7.827, 23.712], [2.841, 3.832, 25.313], [6.34, 3.835, 25.308], [8.088, 2.539, 25.684], [2.84, 2.05, 21.409], [9.839, 3.833, 25.311], [9.842, 10.553, 23.917], [7.656, 9.634, 18.554], [3.729, 8.766, 20.49], [1.212, 3.399, 18.745], [4.592, 2.537, 25.688], [8.166, 2.11, 15.55], [6.341, 8.033, 18.264], [1.091, 1.167, 24.211], [9.512, 2.541, 21.528], [1.117, 6.284, 22.092], [1.091, 7.778, 25.671], [9.979, 7.537, 21.564], [1.091, 4.976, 25.729], [1.271, 7.069, 18.528], [2.903, 10.418, 21.035], [5.758, 9.334, 20.773], [6.341, 5.3, 23.907], [8.094, 7.784, 25.666], [6.336, 2.579, 23.728], [2.842, 5.297, 23.915], [0.89, 10.513, 20.102], [8.091, 6.417, 24.193], [10.193, 9.952, 18.428], [4.592, 4.981, 25.729], [7.924, 3.765, 21.445], [2.84, 9.075, 25.303], [2.356, 3.911, 20.612], [6.576, 7.608, 21.589], [1.086, 2.534, 25.685], [4.666, 4.351, 21.808], [8.03, 7.657, 17.176], [4.537, 7.088, 21.866], [6.343, 7.83, 23.714], [2.807, 6.904, 19.962], [0.976, 1.512, 22.004], [2.619, 7.698, 16.737], [6.674, 8.572, 14.659], [10.361, 2.63, 17.371], [4.594, 7.783, 25.666], [4.524, 9.024, 18.576], [6.121, 3.026, 21.76], [2.841, 10.551, 23.919], [10.145, 6.996, 19.634], [4.682, 1.548, 22.066], [4.591, 6.416, 24.194], [7.619, 10.524, 20.483], [3.774, 3.147, 15.788], [5.259, 3.787, 16.441], [7.202, 5.833, 14.744], [2.089, 10.456, 16.673], [2.695, 2.894, 17.131], [2.104, 9.105, 18.934], [5.844, 1.383, 17.284], [6.579, 6.82, 19.713], [8.524, 5.201, 19.668], [9.636, 4.459, 15.347], [9.233, 9.008, 17.3], [10.233, 3.603, 20.039], [9.716, 2.822, 15.704], [0.615, 9.093, 21.388], [4.709, 6.707, 14.039], [0.274, 2.099, 14.61], [3.195, 9.271, 17.125], [6.086, 2.728, 18.316], [4.118, 1.656, 15.031], [4.539, 9.589, 16.131], [6.04, 7.022, 15.007], [0.042, 7.902, 16.948], [1.995, 1.655, 19.512], [5.517, 6.977, 16.752], [8.182, 6.488, 22.089], [8.999, 9.953, 15.947], [6.334, 11.018, 15.08], [4.721, 3.568, 18.973], [3.137, 4.216, 14.668], [7.45, 3.687, 18.024]]}, "run_times": ["melt and quench of 2 cells with the learned potential PET-MAD, 64 runs (174 atoms): 2,402 to 5,936 s each on 4 vCPUs (AMD EPYC, Intel Xeon).", "r²SCAN relaxation, 128 runs (174 atoms): 200 to 1,229 s each on 16 vCPUs (AMD EPYC, Intel Xeon).", "HSE06 single point, 3 runs (174 atoms): 1,116 to 1,695 s each on 16 vCPUs (Intel Xeon)."]}